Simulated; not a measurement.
{"formula": "La2Pd3PtP4", "space_group": "P-4m2", "property": "Bader charges", "method": {"name": "r²SCAN, with Bader's analysis of the density", "program": "our DFT code", "known_error": "In our tests on over 100 crystals, our DFT code's and VASP's mean charges of an element differed by 0.01 e in the median, and by about 0.3 e at most, in perchlorates, where our DFT code's match a calculation with all the electrons."}, "notes": ["Sites are numbered by element in the order of the structure's list, and are given only where an element's atoms differ by 0.05 e or more.", "A Bader charge is not an oxidation state: in a salt it's usually smaller, and in an alloy it also counts how the atoms share the space.", "Our own script averages the atoms' charges, and gives any maximum of the density on a bond between two like atoms of a non-metal or metalloid to those atoms.", "Electrons between the atoms, as in an electride, count as an atom's unless the density has a maximum there.", "The values leave out spin–orbit coupling."], "values": {"mean_charges_e": {"La": 1.66, "Pd": -0.32, "Pt": -0.61, "P": -0.44}, "charges_of_unlike_sites_e": {"Pd1": -0.24, "Pd2": -0.35}, "mean_basin_volumes_Å3": {"La": 20.3, "Pd": 17.2, "Pt": 20.2, "P": 17.0}}, "structure": {"cell": {"a": 4.353, "c": 9.516}, "sites": [["La", "2g", 0, 0.5, 0.2551], ["Pd", "1a", 0, 0, 0], ["Pd", "2g", 0, 0.5, 0.6137], ["Pt", "1b", 0.5, 0.5, 0], ["P", "1c", 0.5, 0.5, 0.5], ["P", "1d", 0, 0, 0.5], ["P", "2g", 0, 0.5, 0.8697]], "relaxed_in": "r²SCAN", "starting_structure": "a calculated one from the Alexandria database"}, "ground_state": {"method": "r²SCAN", "program": "our DFT code", "energy_above_hull_meV_per_atom": 101, "magnetic_order": "none"}, "run_times": {"this_property": ["Our DFT code, r²SCAN single point with Bader charges (10 atoms, 486 k-points): 31 s on 4 vCPUs (AMD EPYC)."]}}